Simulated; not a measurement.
{"formula": "Pa2ZnAl3", "space_group": "P6_3/mmc", "property": "Bader charges", "method": {"name": "r²SCAN, with Bader's analysis of the density", "program": "our DFT code", "known_error": "In our tests on over 100 crystals, our DFT code's and VASP's mean charges of an element differed by 0.01 e in the median, and by about 0.3 e at most, in perchlorates, where our DFT code's match a calculation with all the electrons."}, "notes": ["A Bader charge is not an oxidation state: in a salt it's usually smaller, and in an alloy it also counts how the atoms share the space.", "Our own script averages the atoms' charges, and gives any maximum of the density on a bond between two like atoms of a non-metal or metalloid to those atoms.", "Electrons between the atoms, as in an electride, count as an atom's unless the density has a maximum there.", "The values leave out spin–orbit coupling.", "The remaining notes are on the crystal's structure and ground state.", "Few compounds of Pa have been made, so a missing competing phase is likelier than usual.", "A partly filled 5f shell has several states in r²SCAN, and a calculation can end in one that is up to 0.1 eV per atom above the lowest, with another gap and another ranking of the magnetic orders. In our tests, r²SCAN's volumes for metals with moments on uranium, plutonium or americium ran from 6% too small to 15% too large.", "The ground state's moments on protactinium are the spins alone, without the orbital moments that spin–orbit coupling brings. The real moments on protactinium, and their order, may be quite different, and in many such metals they vanish.", "DFT can miss strong correlation in the 5f bands of protactinium, so the real states at the Fermi level may be quite different."], "caution": "The crystal's structure or ground state is in some doubt; see the notes after the results.", "values": {"mean_charges_e": {"Pa": 0.62, "Zn": -0.97, "Al": -0.09}, "mean_basin_volumes_Å3": {"Pa": 24.1, "Zn": 19.3, "Al": 16.1}}, "structure": {"cell": {"a": 5.605, "c": 8.518}, "sites": [["Pa", "4f", "1/3", "2/3", 0.0893], ["Zn", "2a", 0, 0, 0], ["Al", "6h", 0.828, 0.656, 0.25]], "relaxed_in": "r²SCAN", "starting_structure": "a calculated one from the Open Quantum Materials Database"}, "ground_state": {"method": "r²SCAN", "program": "our DFT code", "energy_above_hull_meV_per_atom": 0, "magnetic_order": "ferromagnetic", "kind_of_order_is_decided_in_this_method": false}, "notes_on_the_results": {"notes": ["The remaining notes are on the crystal's structure and ground state.", "The magnetic order is undecided, since the lowest states are too close to rank with confidence. DFT often gives a metal weak moments that the real one lacks, so this one's may not be real."]}, "run_times": {"this_property": ["Our DFT code, r²SCAN single point with Bader charges (12 atoms, 600 k-points, spin-polarised): 51 s on 16 vCPUs (Intel Xeon)."]}}